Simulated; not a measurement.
{"formula": "NaMgTeI", "space_group": "P3m1", "property": "electric field gradients and quadrupole couplings", "method": {"name": "r²SCAN+rVV10", "program": "dft", "known_error": "In our tests on 74 crystals, 83 quadrupole couplings of various elements lay typically 10% from the measured ones, and within 25% four times in five, though small ones can be far off."}, "notes": ["The gradients are for atoms at rest. Vzz is the tensor's principal value of largest size. A coupling is the size of eQVzz/h, for the isotope's tabulated quadrupole moment Q (Stone, IAEA, INDC(NDS)-0833, 2021).", "Spin–orbit coupling is left out, which can move the gradients at and beside Te and I. In our tests it moved some heavy elements' by next to nothing, and Bi's in Bi₂Se₃ by over half.", "The remaining notes are on the crystal's structure and ground state.", "The gap in r²SCAN+rVV10 is typically 20 to 30% too narrow, by our tests.", "With spin–orbit coupling a gap in r²SCAN+rVV10 is usually too narrow, so it needn't be nearer the real one than the gap without."], "structure": {"cell": {"a": 4.487, "c": 7.595}, "sites": [["Na", "1a", 0, 0, 0], ["Mg", "1b", "1/3", "2/3", 0.4109], ["Te", "1c", "2/3", "1/3", 0.2718], ["I", "1b", "1/3", "2/3", 0.7721]], "relaxed_in": "r²SCAN+rVV10", "starting_structure": "a calculated one from the Alexandria database"}, "values": {"sites": {"Na": {"Vzz_1e21_V_per_m2": -0.034, "asymmetry": 0.0, "isotope": "23Na", "quadrupole_coupling_size_MHz": 0.084, "highest_NQR_line_MHz": 0.042}, "Mg": {"Vzz_1e21_V_per_m2": 0.111, "asymmetry": 0.0, "isotope": "25Mg", "quadrupole_coupling_size_MHz": 0.536, "highest_NQR_line_MHz": 0.161}, "Te": {"Vzz_1e21_V_per_m2": -9.29, "asymmetry": 0.0}, "I": {"Vzz_1e21_V_per_m2": 22.1, "asymmetry": 0.0, "Vzz_axis": "along c (towards a neighbouring Mg)", "isotope": "127I", "quadrupole_coupling_size_MHz": 368, "highest_NQR_line_MHz": 110}}}, "ground_state": {"method": "r²SCAN+rVV10", "program": "dft", "energy_above_hull_meV_per_atom": 52, "magnetic_order": "none"}, "notes_on_the_results": {"notes": ["By Löwdin's projections, I's p orbital along the axis of Vzz holds 1.83 electrons, and the two across it 1.94 each on average. These counts move charge from anions to cations, so they compare only between sites with like neighbours, and to about 0.03 electron. In our tests an imbalance of under 0.2 electron followed the gradient poorly."]}, "run_times": {"this_property": ["r²SCAN+rVV10 single point with electric field gradients (4 atoms, 375 k-points): 17 s on 4 vCPUs (Intel Xeon).", "r²SCAN+rVV10 single point (4 atoms, 375 k-points): 19 s on 4 vCPUs (Intel Xeon).", "Together these used 2.4 vCPU-minutes."]}}